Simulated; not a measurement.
{"formula": "C6H14Cl2N8Sn", "space_group": "P2_1/c", "property": "Bader charges", "method": {"name": "r²SCAN+rVV10, with Bader's analysis of the density", "program": "our DFT code", "known_error": "In our tests on over 100 crystals, our DFT code's and VASP's mean charges of an element differed by 0.01 e in the median, and by about 0.3 e at most, in perchlorates, where our DFT code's match a calculation with all the electrons."}, "notes": ["Sites are numbered by element in the order of the structure's list, and are given only where an element's atoms differ by 0.05 e or more.", "A Bader charge is not an oxidation state: in a salt it's usually smaller, and in an alloy it also counts how the atoms share the space.", "Our own script averages the atoms' charges, and gives any maximum of the density on a bond between two like atoms of a non-metal or metalloid to those atoms.", "The values leave out spin–orbit coupling.", "The remaining notes are on the crystal's structure and ground state.", "In a crystal of molecules, the gap in r²SCAN+rVV10 was typically 35 to 45% narrower than by G₀W₀ in our tests."], "structure": {"cell": {"a": 8.705, "b": 7.474, "c": 10.888, "beta": 112.2}, "sites": [["Sn", "2a", 0, 0, 0], ["C", "4e", 0.0222, 0.219, 0.4852], ["C", "4e", 0.2399, 0.0146, 0.8273], ["C", "4e", 0.4296, 0.6854, 0.4145], ["N", "4e", 0.2274, 0.5435, 0.437], ["N", "4e", 0.3484, 0.6697, 0.4933], ["N", "4e", 0.3656, 0.5718, 0.3096], ["N", "4e", 0.415, 0.5425, 0.2032], ["H", "4e", -0.0139, 0.1813, 0.3815], ["H", "4e", 0.058, 0.6543, 0.9717], ["H", "4e", 0.151, 0.1811, 0.54], ["H", "4e", 0.1657, 0.1171, 0.7618], ["H", "4e", 0.3808, 0.6514, 0.1412], ["H", "4e", 0.4583, 0.0341, 0.2598], ["H", "4e", 0.468, 0.2253, 0.5731], ["Cl", "4e", 0.1904, 0.0165, 0.249]], "relaxed_in": "r²SCAN+rVV10", "starting_structure": "a measured one from the Crystallography Open Database"}, "values": {"mean_charges_e": {"Sn": 1.92, "C": 0.58, "N": -0.84, "H": 0.2, "Cl": -0.72}, "charges_of_unlike_sites_e": {"C1": -0.44, "C2": 1.09, "C3": 1.07, "N1": -0.88, "N2": -0.77, "N3": -0.99, "N4": -0.73, "H1": 0.05, "H2": 0.05, "H3": 0.04, "H4": 0.19, "H5": 0.46, "H6": 0.44, "H7": 0.17}, "mean_basin_volumes_Å3": {"Sn": 13.8, "C": 9.6, "N": 13.6, "H": 5.4, "Cl": 34.3}}, "ground_state": {"method": "r²SCAN+rVV10", "program": "our DFT code", "energy_above_hull_meV_per_atom": 267, "magnetic_order": "none"}, "notes_on_the_results": {"notes": ["The remaining notes are on the crystal's structure and ground state.", "Its volume ends 6% smaller than in the measured structure from which it began. The calculation leaves out thermal and zero-point expansion."]}, "run_times": {"this_property": ["Our DFT code, r²SCAN+rVV10 single point with Bader charges (62 atoms, 72 k-points): 60 s on 16 vCPUs (Intel Xeon)."]}}